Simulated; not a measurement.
{"step": "cyclo[C(CH2CH3)CH2CH2CH2CH]* → cyclo[C(CH2CH3)CH2CH2CHCH]* + H*", "face": "Ir(100)", "about": "Part of a network of reactions for the thermal atomic layer deposition of Ir on itself. The slab was cut from the crystal at rev-vdW-DF2's lattice (a = 3.859 Å), and is 7.7 Å thick, with its lowest 60% of atoms held. In rev-vdW-DF2 its surface energy is 22% above that of the lowest face that was tried, (111). In rev-vdW-DF2's tests of this slab with Cl, CO and an adatom, a finer k-mesh than the energies' moved an energy of adsorption by up to 0.009 eV (0.5%), a wider cell (where the site was the same) by 0.02 eV (0.9%), and more held layers by 0.06 eV (3.3%), where the percentages are of those energies' mean size. This face is as it was cut. A real clean Ir(100) takes on a denser, nearly hexagonal top layer, which many adsorbates undo, and which wasn't calculated.", "method": "Plane-wave PAW DFT in our DFT code. rev-vdW-DF2 made the structures and vibrations, from starts that learned potentials proposed, and r²SCAN+rVV10, optB88-vdW and RPBE are single points on those structures. optB88-vdW is close kin to rev-vdW-DF2, so their agreement shows little, and RPBE has no dispersion, so it binds large fragments too weakly. A star marks what is adsorbed. Each fragment is alone in its cell on a clean face, where a film that grows is crowded and rough. Energies are electronic, with no zero-point energy unless they say so. The slab is Ir80, with its lowest 48 atoms held, in a cell of 1.19 nm² by 25 Å, with a dipole correction. Its k-mesh is 2×2 shifted for structures and 3×3 shifted for energies, which are extrapolated from a Gaussian smearing of 0.2 eV. Each energy had a search for lower electronic states. rev-vdW-DF2's also tested for a magnet, and the other methods have spin only where it found one. Wavenumbers are with the slab held still, so by the reduced mass the stretch of a bond to one of its atoms is too low, by up to about half where that atom is much the lighter. Reactants and products are each at their lowest found, and apart, from runs that aren't among those timed here. Free molecules and solids were relaxed in rev-vdW-DF2 too, in cells and meshes of their own, and each method has one cutoff for them and the slab. Atoms count as bonded within 1.22 times the sum of their covalent radii plus 0.1 Å, and hollows of different stacking aren't told apart.", "search": "The learned potential PET-MAD began 18 scans and 40 guesses with the bonds half made, and refined the lowest, which it also tried at 24 other places. Another learned potential climbed from 32 copies of the lowest tops. DFT tried 3 of the lowest paths, and a lower one may exist. Moves between sites and conformers are taken to be faster than the step. One calculator jumped between all these structures, which is the likely cause of any warning on its trajectory's energy.", "known_errors": ["Against 15 barriers of small molecules on Ru, Rh, Ir and NiAl, derived from measurements (three are those of functionals that match molecular beams, one of them RPBE), the mean absolute error was 0.41 eV (46% of the mean size) in rev-vdW-DF2, 0.50 (55%) in r²SCAN+rVV10, 0.35 (39%) in optB88-vdW and 0.16 (18%) in RPBE. On average rev-vdW-DF2 put the 7 from the gas 0.56 eV (77%) too low, the 5 splittings on the surface 0.29 eV (31%) too low and the 3 recombinations 0.28 eV (22%) too high. In rev-vdW-DF2, 29 differences between them of over 0.2 eV (0.87 on average) were 58% off, and 86% had the right sign. So rev-vdW-DF2 missed our pass mark (0.2 eV and 25%, with differences under 50% off and 85% right in sign). RPBE met it. Trends between faces are barely tested. No measured case had a halogen, a precursor or a large ligand, or was on Mo or a silicide.", "A random 162 steps were searched again on PET-MAD alone, about three times as hard and from another seed. In rev-vdW-DF2 its top was over 0.1 eV lower (about 14% of a typical barrier) in 24, and that much higher in 11. Only 10 of the lower ones were converged saddles that lead to the products, and those were at most 0.5 eV lower.", "As a test of the program alone, VASP made r²SCAN+rVV10 single points on the same structures for 1099 steps of smaller fragments without spin. Its barriers differed from our DFT code's by a mean 0.004 eV (0.6% of their mean size), and by at most 0.03."], "outcome": "The top is a saddle that was converged on DFT's forces, with a negative curvature along its mode. DFT relaxations from its two sides gave the structures before and after it. Those could stop at 0.05 eV/Å, so either may be a shelf and no true minimum.", "top_above_the_reactants_eV": {"rev-vdW-DF2": 0.37, "r²SCAN+rVV10": 0.33, "optB88-vdW": 0.44, "RPBE": 0.53, "range": "0.20 eV, 48% of their mean size (0.11 eV without RPBE)"}, "top_above_the_free_molecule_eV": {"rev-vdW-DF2": -1.45, "r²SCAN+rVV10": -1.83, "optB88-vdW": -1.35, "RPBE": 0.39, "range": "2.22 eV, 177% of their mean size (0.48 eV without RPBE)", "signs": "differ, but only by RPBE's"}, "reaction_energy_eV": {"rev-vdW-DF2": -0.51, "r²SCAN+rVV10": -0.64, "optB88-vdW": -0.42, "RPBE": -0.28, "range": "0.36 eV, 78% of their mean size (0.22 eV without RPBE)", "signs": "agree"}, "rates": {"about": "By transition-state theory, at kT/h over the highest in free energy of the top and the two sides, with no tunnelling, diffusion or count of equivalent paths. Where two fragments meet, a constant is per site, and is to be multiplied by both coverages. The adsorbate's atoms vibrate harmonically on a rigid slab, with imaginary modes and those under 50 cm⁻¹ raised to that, which understates the entropy of what is loosely bound.", "°C": [200, 300, 400], "forward": {"rev-vdW-DF2_zero_point_change_to_the_top_eV": -0.12, "rev-vdW-DF2_prefactor_over_the_top_at_300_°C_per_s": "6.2e+12", "log10_rate_constant_per_s": {"rev-vdW-DF2": [10.0, 10.5, 10.9], "r²SCAN+rVV10": [10.4, 10.9, 11.2], "optB88-vdW": [9.2, 9.9, 10.4], "RPBE": [8.3, 9.2, 9.8], "range": [2.1, 1.7, 1.4], "range_without_RPBE": [1.2, 1.0, 0.8]}}, "backward": {"rev-vdW-DF2_zero_point_change_to_the_top_eV": 0.01, "rev-vdW-DF2_prefactor_over_the_top_at_300_°C_per_s": "1.6e+13", "log10_rate_constant_per_s": {"rev-vdW-DF2": [3.7, 5.4, 6.6], "r²SCAN+rVV10": [2.7, 4.6, 5.9], "optB88-vdW": [3.9, 5.5, 6.7], "RPBE": [4.5, 6.0, 7.1], "range": [1.8, 1.4, 1.2], "range_without_RPBE": [1.2, 0.9, 0.8]}}, "from_the_gas": {"about": "Of an ideal gas that is trapped at every collision, and then either leaves or takes this step, on 15 sites a nm².", "collisions_per_site_and_s_at_10_Pa": [8200.0, 7500.0, 6900.0], "log10_chance_per_collision": {"rev-vdW-DF2": [0.0, 0.0, 0.0], "r²SCAN+rVV10": [0.0, 0.0, 0.0], "optB88-vdW": [0.0, 0.0, 0.0], "RPBE": [-8.2, -7.7, -7.2], "range": [8.2, 7.7, 7.2], "range_without_RPBE": [0.0, 0.0, 0.0]}}}, "in_rev-vdW-DF2": {"apart": {"cyclo[C(CH2CH3)CH2CH2CH2CH]*": "C to 1 Ir (×2)", "cyclo[C(CH2CH3)CH2CH2CHCH]*": "C to 1 Ir (×3); H to 1 Ir", "H*": "H to 2 Ir"}, "along_the_path": {"before": {"eV_against_the_top_on_the_structures_mesh": -0.37, "parting_C11–H12_Å": 1.14, "bonded": "C to 1 Ir (×2)"}, "top": {"eV_against_the_top_on_the_structures_mesh": 0.0, "parting_C11–H12_Å": 1.49, "bonded": "C to 1 Ir (×3); H to 1 Ir (×2)"}, "after": {"eV_against_the_top_on_the_structures_mesh": -0.79, "parting_C11–H12_Å": 2.52, "bonded": "C to 1 Ir (×3); H to 2 Ir; H to 1 Ir"}}, "at_the_top": {"bonds_to_the_slab_Å": {"C8–Ir(s)": [2.18], "C9–Ir(s)": [2.1], "C11–Ir(s)": [2.41], "H12–Ir(s)": [1.64], "H18–Ir(s)": [1.97]}, "own_bonds_Å": {"C1–C5": 1.52, "C5–C8": 1.54, "C8–C9": 1.53, "C9–C11": 1.51, "C11–C14": 1.53, "C8–C17": 1.54, "C14–C17": 1.53, "C17–H18": 1.15}, "bader_charge_e": -0.01, "bader_charges_e": {"C1": 0.02, "C5": 0.05, "C8": -0.09, "C9": -0.1, "C11": -0.08, "C14": 0.04, "C17": 0.01}, "work_function_eV": {"clean": 5.81, "with_it": 4.67}, "d_band_centre_of_the_bonded_atoms_when_clean_eV": -2.02, "largest_move_of_a_slab_atom_Å": 0.12, "wavenumbers_cm-1": "773i 65 94 99 112 155 189 232 255 272 336 364 442 471 576 637 688 752 765 808 877 897 915 944 962 995 1000 1042 1055 1089 1111 1119 1163 1187 1195 1250 1259 1275 1301 1357 1380 1401 1418 1429 1437 2034 2341 2850 2899 2906 2914 2916 2977 2992 2993 3005 3030", "structure_Å": "C1 0.00 0.00 3.34; H2 -0.46 0.87 3.83; H3 -0.14 -0.87 4.00; H4 -0.56 -0.19 2.41; C5 1.48 0.21 3.05; H6 1.92 -0.71 2.63; H7 2.01 0.37 4.02; C8 1.87 1.39 2.15; C9 3.38 1.52 2.00; H10 3.96 0.76 2.57; C11 3.79 2.93 2.37; H12 3.91 4.25 1.69; H13 4.80 2.99 2.78; C14 2.66 3.41 3.29; H15 2.87 3.00 4.29; H16 2.57 4.50 3.39; C17 1.41 2.75 2.71; H18 0.97 3.47 1.93; H19 0.57 2.67 3.41; Ir(s) 1.24 1.06 0.09; Ir(s) 3.93 1.06 0.02; Ir(s) 3.96 3.77 0.12; Ir(s) 1.18 3.80 0.00"}}, "notes": ["No barrier was sought between the gas and its adsorbed state."], "run_times": ["a search for a fragment's poses with the learned potential PET-MAD (99 atoms): 939 s on 16 vCPUs (Intel Xeon).", "a search for a step's saddles with the learned potential PET-MAD (99 atoms): 1,783 s on 16 vCPUs (AMD EPYC).", "rev-vdW-DF2 search for a saddle and its ends in our DFT code, with the learned potential PET-MAD choosing the steps, 2 runs (99 atoms): 1,016 to 1,176 s each on 16 vCPUs (AMD EPYC, Intel Xeon).", "rev-vdW-DF2 relaxation of a slab in our DFT code (80 atoms): 58 s on 16 vCPUs (Intel Xeon).", "rev-vdW-DF2 single point on a slab in our DFT code, with a search for lower electronic states, 3 runs (80 to 99 atoms): 29 to 641 s each on 16 vCPUs (AMD EPYC).", "r²SCAN+rVV10 single point on a slab in our DFT code, with a search for lower electronic states, 2 runs (80 to 99 atoms): 193 to 718 s each on 16 vCPUs (AMD EPYC, Intel Xeon).", "optB88-vdW single point on a slab in our DFT code, with a search for lower electronic states, 2 runs (80 to 99 atoms): 49 to 75 s each on 16 vCPUs (AMD EPYC).", "RPBE single point on a slab in our DFT code, with a search for lower electronic states, 2 runs (80 to 99 atoms): 56 to 79 s each on 16 vCPUs (AMD EPYC).", "searches for saddles and their ends with a learned potential, and not DFT (99 atoms): 34 s on one shared H100.", "rev-vdW-DF2 force constants of an adsorbate by finite differences in our DFT code, 4 runs (99 atoms): 539 to 951 s each on 16 vCPUs (AMD EPYC)."]}